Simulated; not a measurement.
{"formula": "Ca2Ag15In2", "space_group": "R-3m", "property": "orbital make-up of the electronic states", "method": {"name": "r²SCAN, with Löwdin's projections of the states", "program": "our DFT code", "known_error": "In our tests on 61 crystals, our DFT code and VASP agreed within 0.05 eV on a centre and 1 point on a share nine times in ten, but another choice of orbitals often changes a share by 10 to 60% of itself, and typically moves a centre by 0.1 eV, or by 0.3 for an early metal's d and 0.7 for a metal's p."}, "notes": ["Our DFT code projects the states on free atoms' orbitals, made orthogonal by Löwdin's method, and our own script averages over energy, so counts and shares are approximate.", "A shell's centre is the mean energy of the middle 80% of its filled states, over all its element's atoms, and its marks are the means around their 10% and 90% points. Its count includes its share of the bonds, so a formally empty shell has one too.", "Energies are from the Fermi level, and states are counted down to −12 eV, or −17 for In 5s and In 5p. A shell may have gaps between its marks, so its centre is a mean and needn't be a level. Weight in a distant band can pull a mark far out, and the centre too.", "Densities of states are of both spins, and are converged to about 5%, except beside narrow peaks and in dips. Those at the Fermi level are averaged over about 0.1 eV, so beside a steep edge they take in its tail.", "The empty d shell of Ca is projected on for the shares, and not for the counts.", "The d shell of Ca is wide enough to take in part of the neighbours' states, so its weight at the Fermi level can be too high.", "These states are calculated without spin–orbit coupling, which would split In 5p."], "caution": "Some of these results are doubtful; see the notes after them.", "values": {"filled_shells": {"Ag 4d": {"electrons_per_atom": 9.9, "centre_eV": -4.85, "lower_mark_eV": -6.1, "upper_mark_eV": -3.6}, "In 5s": {"electrons_per_atom": 1.5, "centre_eV": -5.39, "lower_mark_eV": -8.1, "upper_mark_eV": -1.3}, "In 5p": {"electrons_per_atom": 2.5, "centre_eV": -3.04, "lower_mark_eV": -6.3, "upper_mark_eV": -0.3}}, "states_at_the_fermi_level_per_eV_per_atom": 0.36, "mean_states_per_eV_per_atom_in_ranges_from_the_fermi_level": {"−1.5 to 0 eV": 0.29, "−0.3 to 0 eV": 0.33, "0 to 0.3 eV": 0.36, "0 to 1.5 eV": 0.36}, "shares_at_the_fermi_level_percent": {"In 5p": 24, "Ca 3d": 11, "Ag 4d": 10, "In 5s": 2, "the rest": 53}, "states_at_the_fermi_level_per_eV_per_atom_of_its_element": {"Ca 3d": 0.39, "Ag 4d": 0.045, "In 5s": 0.079, "In 5p": 0.81}}, "structure": {"cell": {"a": 9.656, "c": 14.138}, "sites": [["Ca", "6c", 0, 0, 0.3486], ["Ag", "9d", 0.5, 0, 0.5], ["Ag", "18f", 0.3098, 0, 0], ["Ag", "18h", 0.1641, 0.8359, 0.4874], ["In", "6c", 0, 0, 0.1032]], "relaxed_in": "r²SCAN", "starting_structure": "a calculated one from the Alexandria database"}, "ground_state": {"method": "r²SCAN", "program": "our DFT code", "energy_above_hull_meV_per_atom": 34, "magnetic_order": "none"}, "notes_on_the_results": {"notes": ["Within 1.5 eV of the Fermi level the density of states, per eV and atom and averaged over about 0.1 eV, is highest (0.40) at +1.00 eV. Within 1.5 eV of the Fermi level it is lowest (0.24) at −1.00 eV.", "The rest of the states lies in shells that aren't named, such as most elements' outer s, or in no orbital, as between the atoms. At the Fermi level it is so large that the named shells are a poor description. Most metals' empty p shells aren't projected on, so their neighbours' counts and shares take in part of that weight."]}, "run_times": {"this_property": ["Our DFT code, r²SCAN single point with density of states, 2 runs (19 atoms, 5×5×5 k-mesh, 9×9×9 k-mesh for the density of states): 34 to 60 s each on 16 vCPUs (Intel Xeon).", "Of these, the runs added for the analysis of the shells (methods run: r²SCAN) used 9.1 vCPU-minutes.", "Of these, the runs added for the analysis of the Fermi level (methods run: r²SCAN) used 16 vCPU-minutes.", "A calculation may also rest on runs that weren't added for it."]}}